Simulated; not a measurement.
{"formula": "Sr2MgTeO6", "space_group": "C2/m", "property": "point defect", "of": {"defect": "Te on Mg's site"}, "method": {"name": "HSE06 supercell at one k-point, with the atoms held where r²SCAN left them after a search in PBEsol, and corrected for its size", "program": "VASP 6.6.1, with our DFT code for the band gap and the permittivities, and pydefect 0.10.1 for the correction", "known_error": "This sort of defect wasn't checked systematically, but donors' levels deeper than 0.1 eV were 0.3 eV from measured ones on average, and anion vacancies' 0.5 eV."}, "notes": ["Charges from +4 to +2 were calculated, in a supercell of 60 atoms whose images lie 9.7 Å apart. There, at one mean-value k-point, away from Γ, VASP relaxed nine defect structures with PBEsol, and then, with r²SCAN, the best at each charge that the defect held. A relaxation stops, often at its first step in the second functional, once it is predicted to gain under 4 meV more in the first or 8 meV in the second, and that gain is counted. One that runs out of steps may have up to 50 meV left. The size correction (after Kumagai and Oba) uses a static permittivity of 12.9 to 15.8 by axis.", "VASP then ran HSE06 on three of the defect's structures and on the perfect cell, with the atoms held. Those are the states that were stable in r²SCAN or might become so, and the hybrid hasn't tested any other charge. The valence-band top is the perfect cell's highest level, moved by r²SCAN's step from its k-point to the true top, and the gap of 4.6 eV is HSE06's by our DFT code. These values leave out spin–orbit coupling, which hardly changes the ground state's gap.", "Only the nearest neighbours are listed, so longer bonds may be left out.", "The remaining notes are on the crystal's structure and ground state.", "The gap in r²SCAN is typically 20 to 30% too narrow, by our tests."], "caution": "Some of these results are doubtful; see the notes after them.", "values": {"host_band_gap_eV": 4.58, "stable_charges": null, "transition_levels": [{"charges": "+4/+2", "above_valence_band_eV": 1.7, "below_conduction_band_eV": 2.88}, {"charges": "+2/+1", "above_valence_band_eV": null, "below_conduction_band_eV": null}, {"charges": "+1/0", "above_valence_band_eV": null, "below_conduction_band_eV": null}]}, "structure": {"cell": {"a": 9.694, "b": 5.596, "c": 5.63, "beta": 125.43}, "sites": [["Sr", "4i", 0.2499, 0, 0.7481], ["Mg", "2a", 0, 0, 0], ["Te", "2d", 0, 0.5, 0.5], ["O", "4i", 0.2594, 0, 0.2133], ["O", "8j", 0.024, 0.2584, 0.2842]], "relaxed_in": "r²SCAN", "starting_structure": "a calculated one from the Materials Project"}, "ground_state": {"method": "r²SCAN", "program": "our DFT code", "energy_above_hull_meV_per_atom": 0, "magnetic_order": "none"}, "notes_on_the_results": {"notes": ["The study in r²SCAN has these doubts. No charge more negative than +2 was calculated. The defect may rearrange again to take more carriers, so which of those are stable isn't known. The hybrid ran only on its structures, so a level beside a charge of +1 and 0 isn't settled here either.", "As the Fermi level rises through the gap, the defect's charge seems to go from +4 to +2, then +1, then 0. (+4/+2) lies 1.70 eV above the valence-band top and 2.88 eV below the conduction-band bottom. It takes more than one electron at once (negative U), and there the charge +3 lies 0.34 eV higher. (+2/+1) is shallow: no supercell had that charge, and a hydrogen-like model with a calculated band mass of 0.45 free-electron masses binds it by roughly 0.12 eV. (+1/0) is shallow: no supercell had that charge, and a hydrogen-like model with a calculated band mass of 0.45 free-electron masses binds it by roughly 0.03 eV. No negative state was found to be stable in the gap.", "Counting from the valence-band top, the study from r²SCAN's energies, in the same gap, has (+4/+2) at 1.86 eV; (+2/+1) shallow, about 0.12 eV from the conduction-band bottom by a hydrogen-like model; (+1/0) shallow, about 0.03 eV from the conduction-band bottom by a hydrogen-like model. Not all of that study's levels are settled.", "At a charge of +4, it has 6 O at 1.92 Å, where Mg had 6 O at 2.07 Å. At a charge of +2, it has 6 O at 2.08 Å, where Mg had 6 O at 2.07 Å.", "No run was made at a charge of +1 and 0, so a deeper state there isn't ruled out. No run was made at a negative charge, since the search stops where PBEsol shows no level of the defect's own for more electrons, so such a state isn't ruled out. No search was made for a distortion that traps its electron on the host's atoms, and one so light is taken to stay free.", "HSE06 often makes so wide a gap too narrow, by a few tenths of an eV or, in the widest, by over 2 eV, so levels may lie further from one edge or both than is given, and one just inside the true gap may be missed."]}, "run_times": {"this_property": ["Our DFT code, r²SCAN single point (10 atoms, 4×4×4 k-mesh): 4 s on 4 vCPUs (Intel Xeon 6975P-C).", "Our DFT code, HSE06 single point with band energies (10 atoms, 48 k-points, bands at 2 k-points): 35 s on 16 vCPUs (AMD EPYC).", "Our DFT code, r²SCAN single point with band energies (10 atoms, 162 k-points, bands at 4 k-points): 7 s on 4 vCPUs (AMD EPYC).", "Our DFT code, r²SCAN DFPT Γ-point phonons, permittivity and Born charges with their ground state (10 atoms, 4×4×4 k-mesh, further k-points of its own for the field's response): 88 s on 4 vCPUs (Intel Xeon Platinum 8488C).", "pydefect, finite-size charge corrections, 15 runs: 1 to 3 s each on 4 vCPUs, summing to 32 s.", "Its runs, timed or not, include those on the perfect crystal, and the semilocal search for the defect's structures."]}}